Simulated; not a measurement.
{"formula": "BaPt2Zn4", "space_group": "P4_2/mnm", "property": "electric field gradients and quadrupole couplings", "method": {"name": "r²SCAN", "program": "dft", "known_error": "These runs use's own PAW data, which differ from the ground state's."}, "notes": ["The gradients are for atoms at rest. Vzz is the tensor's principal value of largest size. A coupling is the size of eQVzz/h, for the isotope's tabulated quadrupole moment Q (Stone, IAEA, INDC(NDS)-0833, 2021).", "Spin–orbit coupling is left out, which can move the gradients at and beside Pt. In our tests it moved some heavy elements' by next to nothing, and Bi's in Bi₂Se₃ by over half.", "We haven't compared a gradient at Pt with measurement, so the known error doesn't cover it."], "caution": "Some of these results are doubtful; see the notes after them.", "values": {"sites": {"Ba": {"Vzz_1e21_V_per_m2": -10.6, "asymmetry": 0.63, "isotope": "137Ba", "quadrupole_coupling_size_MHz": 60.5, "highest_NQR_line_MHz": 32.2}, "Pt": {"Vzz_1e21_V_per_m2": 33.1, "asymmetry": 0.35, "Vzz_axis": "at right angles to c"}, "Zn": {"Vzz_1e21_V_per_m2": 6.79, "asymmetry": 0.33, "isotope": "67Zn", "quadrupole_coupling_size_MHz": 20.0, "highest_NQR_line_MHz": 5.88}}}, "structure": {"cell": {"a": 7.954, "c": 4.091}, "sites": [["Ba", "2a", 0, 0, 0], ["Pt", "4f", 0.2738, 0.2738, 0], ["Zn", "8i", 0.1487, 0.5854, 0]], "relaxed_in": "r²SCAN", "starting_structure": "a calculated one from the Alexandria database"}, "ground_state": {"method": "r²SCAN", "program": "dft", "energy_above_hull_meV_per_atom": 4, "magnetic_order": "none"}, "notes_on_the_results": {"notes": ["By Löwdin's projections in the DFT code, Pt's d orbitals hold 9.33 electrons, and dxy + dx²−y² − (dxz + dyz)/2 − dz² is −0.04, with z along the axis of Vzz. These counts move charge from anions to cations, so they compare only between sites with like neighbours, and to about 0.03 electron. A positive imbalance makes Vzz more positive, but uneven p orbitals, which aren't counted, often outweigh it.", "The gradient at Pt is what is left of large parts that cancel.", "At Ba and Zn, a coarser mesh of k-points may change the gradient by up to a quarter, or by 0.04 × 10²¹ V/m² where it is small."]}, "run_times": {"this_property": ["r²SCAN single point with electric field gradients (14 atoms, 704 k-points): 37 s on 4 vCPUs (Intel Xeon).", "r²SCAN single point with electric field gradients on a coarser k-mesh as a check (14 atoms, 350 k-points): 13 s on 4 vCPUs (AMD EPYC).", "r²SCAN single point (14 atoms, 350 k-points): 42 s on 4 vCPUs (AMD EPYC).", "Together these used 6.1 vCPU-minutes."]}}